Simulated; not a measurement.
{"formula": "Y4AuZn2Al", "space_group": "R-3m", "property": "plasma frequency and Fermi velocity", "method": {"name": "r²SCAN", "program": "The DFT code and BoltzTraP2 26.3.1", "known_error": "In our tests on 28 metals, its plasma frequencies missed the measured ones by 13% in the median and were mostly too high, most of all in the magnets Fe and FeSn, at 1.7 and 2.6 times the measured."}, "notes": ["BoltzTraP2 interpolated the bands from 2128 irreducible k-points. The sums over the Fermi surface are at 300 K, without spin–orbit coupling. The plasma frequency is Drude's, unscreened. All electrons are taken to have one mean free path λ, which isn't calculated. Correlations that make electrons heavier are left out."], "structure": {"cell": {"a": 5.065, "c": 24.83}, "sites": [["Y", "6c", 0, 0, 0.1227], ["Y", "6c", 0, 0, 0.3731], ["Au", "3a", 0, 0, 0], ["Zn", "6c", 0, 0, 0.2455], ["Al", "3b", 0, 0, 0.5]], "relaxed_in": "r²SCAN", "starting_structure": "a calculated one from the Alexandria database"}, "values": {"plasma_frequency_eV": 3.66, "rms_fermi_velocity_1e5_m_per_s": 4.47, "resistivity_times_mean_free_path_1e-16_ohm_m2": 17.4, "lowest_plasma_frequency_eV": 3.4, "highest_plasma_frequency_eV": 3.79, "resistivity_times_mean_free_path_along_best_axis_1e-16_ohm_m2": 16.1, "resistivity_times_mean_free_path_along_worst_axis_1e-16_ohm_m2": 20.7}, "ground_state": {"method": "r²SCAN", "program": "dft", "energy_above_hull_meV_per_atom": 18, "magnetic_order": "none"}, "notes_on_the_results": {"notes": ["The plasma frequency is 3.79 eV in the ab plane and 3.40 along c, with a root mean square of 3.66. On their own k-mesh, these sums have 0.59 states per eV and atom at the Fermi level.", "The resistivity times λ is 16.1 × 10⁻¹⁶ Ω m² in the ab plane and 20.7 along c, with a harmonic mean of 17.4."]}, "run_times": {"this_property": ["r²SCAN single point with band energies (8 atoms, 256 k-points, bands at 58 k-points): 18 s on 4 vCPUs (AMD EPYC).", "r²SCAN single point with band energies, 8 runs (8 atoms, 256 k-points): from 8 s (bands at 132 k-points) to 31 s (bands at 2,128 k-points) on 16 vCPUs (AMD EPYC), summing to 1.8 min.", "BoltzTraP2, band interpolation and Boltzmann transport, 5 runs (8 atoms, 6 bands): from 4 s (58 irreducible k-points) to 32 s (2,128 irreducible k-points) on 4 vCPUs (AMD EPYC), summing to 53 s.", "Together these used 33 vCPU-minutes."]}}